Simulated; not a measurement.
{"formula": "LaIrAl", "space_group": "Pnma", "property": "relaxed structure and formation energy", "method": {"name": "r²SCAN", "program": "our DFT code", "known_error": "On alloys and other crystals with few anions or none in our tests, it missed measured formation enthalpies by 0.05 eV per atom and volumes by 1.5% on average. Its competing phases and elements may have used any of our builds. Put on one zero, their energies agreed within 0.13 meV per atom in nine of ten, but about one magnetic run in fifty ended in another state."}, "notes": ["A learned potential took the relaxation's first steps, and DFT finished it. No distortion of lower symmetry was looked for, except any that an order of spins or orbitals brings, so the crystal may be unstable against one.", "The values with spin–orbit coupling rest on a further run, with no atom moved. All the others leave it out. In our tests on six compounds, our DFT code and VASP differed by 0.01 eV per atom on average in the coupling's effect on the formation energy.", "The hull is built from a list of measured and predicted phases of these elements, in the same method. Most of those were relaxed by a learned potential and then loosely by DFT, which in a few left the potential's cell as it was.", "In our tests the cohesive energies of 22 transition metals missed by 0.4 eV per atom on average, and a compound carries its elements' errors in proportion.", "The states at the Fermi level are averaged over about 0.1 eV.", "The formation energy is relative to double hcp La, fcc Ir and fcc Al."], "values": {"formation_energy_eV_per_atom": -0.874, "energy_above_hull_meV_per_atom": 15, "cohesive_energy_eV_per_atom": 5.76, "band_gap_eV": 0.0, "states_at_fermi_level_per_eV_per_atom": 0.57, "unenhanced_sommerfeld_coefficient_mJ_per_K2_per_mol_of_atoms": 1.35, "density_g_per_cm3": 9.46, "volume_Å3_per_atom": 20.95, "magnetic_order": "none", "formation_energy_with_spin_orbit_eV_per_atom": -0.862, "band_gap_with_spin_orbit_eV": 0.0, "states_at_fermi_level_with_spin_orbit_per_eV_per_atom": 0.56, "dimensions_of_bonding": 3, "is_polar": false, "nearest_neighbours_Å": {"Ir–Al": 2.52, "La–Ir": 2.95}, "neighbours": {"La": "4 Ir (1 at 2.95, 2 at 3.06 and 1 at 3.12 Å), 6 Al (4 at 3.23, 1 at 3.25 and 1 at 3.41 Å) and 4 La (2 at 3.44 and 2 at 3.96 Å) [2 more Ir at 3.86 Å]", "Ir": "4 Al (1 at 2.52, 1 at 2.57 and 2 at 2.69 Å) and 4 La (1 at 2.95, 2 at 3.06 and 1 at 3.12 Å)", "Al": "4 Ir (1 at 2.52, 1 at 2.57 and 2 at 2.69 Å) and 6 La (4 at 3.23, 1 at 3.25 and 1 at 3.41 Å)"}, "shortest_distances_of_other_pairs_Å": {"Ir–Ir": 3.42, "Al–Al": 3.93}, "lowest_mixture_of_other_formulas": [{"formula": "La2Ir2Al", "space_group": "C2/c", "share_of_atoms": 0.556, "formation_energy_eV_per_atom": -0.878, "structure_is_from": "Alexandria"}, {"formula": "LaIrAl2", "space_group": "Cmcm", "share_of_atoms": 0.444, "formation_energy_eV_per_atom": -0.871, "structure_is_by_analogy": true}], "energy_above_that_mixture_meV_per_atom": 1}, "structure": {"cell": {"a": 7.647, "b": 4.705, "c": 6.988}, "sites": [["La", "4c", 0.0382, 0.25, 0.175], ["Ir", "4c", 0.3513, 0.25, 0.9283], ["Al", "4c", 0.1782, 0.25, 0.6135]], "relaxed_in": "r²SCAN", "before_relaxation": {"source": "a calculated one from the Open Quantum Materials Database", "space_group": "Pnma", "cell": {"a": 7.62, "b": 4.703, "c": 7.088}, "sites": [["La", "4c", 0.0348, 0.25, 0.1777], ["Ir", "4c", 0.3478, 0.25, 0.9279], ["Al", "4c", 0.1804, 0.25, 0.6096]]}}, "notes_on_the_results": {"notes": ["The crystal lies 15 meV per atom above another structure of this formula, one built by analogy with a form of CeIrAl, in space group Pnma too but with its atoms arranged differently. That structure has a formation energy of −0.888 eV per atom and 21.1 Å³ per atom, and is listed with 12 atoms in its primitive cell. On its own mesh of k-points, that structure's gap is zero in r²SCAN.", "No lower state came from starting with parallel or opposed spins."]}, "run_times": {"relaxation_and_ground_state": ["The learned potential PET-MAD, first guess at the structure, which DFT may not use (12 atoms): 16 s on 4 vCPUs (AMD EPYC).", "Our DFT code, r²SCAN single point, 8 runs (12 atoms): from 12 s (144 k-points, light settings) to 39 s (144 k-points, spin-polarised, light settings) on 4 vCPUs (AMD EPYC), summing to 3.1 min.", "Our DFT code, r²SCAN single point, 4 runs: from 8 s (12 atoms, 350 k-points) to 20 s (24 atoms, 80 k-points, spin-polarised, light settings) on 16 vCPUs (AMD EPYC), summing to 59 s.", "Our DFT code, r²SCAN relaxation (12 atoms, 144 k-points, 6 steps): 12 s on 16 vCPUs (AMD EPYC).", "Our DFT code, r²SCAN single point with band energies (12 atoms, 200 k-points, bands at 176 k-points): 13 s on 16 vCPUs (AMD EPYC).", "Our DFT code, r²SCAN single point with density of states (12 atoms, 72 k-points, 576-point k-mesh for the density of states): 7 s on 16 vCPUs (AMD EPYC).", "Our DFT code, r²SCAN+SOC single point with density of states (12 atoms, 72 k-points, 576-point k-mesh for the density of states): 37 s on 16 vCPUs (AMD EPYC).", "Together these used 48 vCPU-minutes."]}}